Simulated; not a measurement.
{"material": "amorphous La₀.₈Hf₀.₂O₁.₃₇N₀.₁₅ on 4H-SiC", "family": "amorphous insulators on GaN and silicon carbide", "design": {"channel": "4H-SiC", "host": "La", "guest": "Hf", "share": 0.2, "nitrogen": 0.1}, "what": "one cell of amorphous La₀.₈Hf₀.₂O₁.₃₇N₀.₁₅", "formula": "Hf7La29N5O50", "method": "Quenched from the melt with the learned potential PET-MAD, which also gave the vibrations, and relaxed with its cell in r²SCAN (our DFT code). The gap with vibrations is from one snapshot, so its difference from the gap at rest is noisy. A gap is at Γ. It passes over one filled level for every 20 anions, and up to as many empty ones that are spread over fewer than ten atoms. The optical permittivity is from r²SCAN in VASP.", "check_against_measurements": {"summary": "Barriers for holes were compared with 18 photoemission values from three groups, mostly of simple oxides on GaN. A change of insulator within one group's values was 0.63 eV off, against 1.03 eV for predicting no change, but among the metal oxides alone it was hardly better than predicting no change. Barriers for electrons failed the same check (1.6 eV off, no better than no change), and oxynitrides, the interface's own dipole and the other properties are unchecked.", "properties": {"barrier for holes": {"bar": "missed, with an error in a change of 0.63 eV, where 0.5 was allowed and predicting no change gives 1.03", "least_change_taken_as_resolved": "0.65 eV"}}, "failed": {"barrier for electrons": "an error in a change of 1.63 eV, against a bar of 0.50 and 1.60 for predicting no change"}}, "known_limit": "Against 12 measured cases on GaN and SiC, ten of this method's conduction edges were within about 0.8 eV, as often high as low. MgO's was about 3 eV too low, and that of an oxide of Al and Ti 1.5 eV too high. So a change in the barrier for electrons between insulators was no better than predicting none.", "caveats": ["By our own rule, a cell is partly crystallised if its cations' strongest Bragg peak is over half a perfect crystal's. Glassy ones have 0.15 to 0.4 of it, and some lie between.", "The hybrid's gaps of these glasses can miss those of real films by about 2 eV either way. Silica's is 9.9 eV against a measured 8.9 (Afanas'ev and Stesmans, 2000), and MgO's barriers on GaN are 2.3 eV for holes and 0.1 for electrons, against a measured 1.2 and 2.8 (Supardan and colleagues, 2019)."], "quench_ps": 14.1, "partly_crystallised": false, "density_g_cm3": 6.763, "optical_permittivity_zz": 4.472, "gap_ev": {"r2scan": 3.159, "hse06": 3.976, "dielectric_dependent_pbe0": 4.506, "dielectric_dependent_pbe0_with_vibrations": 4.424}, "cations": {"Hf": {"anions_around": 5.429, "median_bond_angstrom": 2.075}, "La": {"anions_around": 6.414, "median_bond_angstrom": 2.468}}, "largest_force_left_ev_angstrom": 0.024, "structure_from_learned_potential": {"lattice_angstrom": [[11.446, 0.0, 0.0], [0.0, 11.446, 0.0], [0.0, 0.0, 11.446]], "sites_fractional": [["O", 0.2841, 0.7943, 0.513], ["O", 0.7596, 0.5338, 0.2936], ["La", 0.671, 0.2714, 0.5841], ["La", 0.0829, 0.3927, 0.9883], ["O", 0.3841, 0.7575, 0.2019], ["La", 0.3908, 0.6127, 0.0261], ["La", 0.9162, 0.9263, 0.0751], ["La", 0.1421, 0.7384, 0.1949], ["N", 0.0397, 0.4503, 0.5788], ["O", 0.9713, 0.3885, 0.1674], ["O", 0.7788, 0.9202, 0.7615], ["O", 0.1396, 0.9461, 0.1509], ["O", 0.2253, 0.5955, 0.3371], ["Hf", 0.3611, 0.2633, 0.0362], ["La", 0.3966, 0.6865, 0.3852], ["O", 0.5221, 0.6031, 0.8651], ["O", 0.4204, 0.0494, 0.5527], ["O", 0.8777, 0.2198, 0.4733], ["O", 0.9868, 0.7247, 0.0701], ["La", 0.6202, 0.802, 0.1872], ["La", 0.6322, 0.9451, 0.6251], ["O", 0.6137, 0.1118, 0.7453], ["O", 0.6282, 0.6509, 0.6234], ["La", 0.3546, 0.9564, 0.1339], ["O", 0.7581, 0.2707, 0.2628], ["O", 0.2788, 0.6108, 0.8247], ["O", 0.2448, 0.2991, 0.8874], ["La", 0.8943, 0.4051, 0.376], ["O", 0.5981, 0.6, 0.114], ["O", 0.4949, 0.261, 0.3736], ["Hf", 0.8504, 0.7913, 0.4008], ["O", 0.1152, 0.0292, 0.4983], ["O", 0.0307, 0.7253, 0.6912], ["O", 0.0158, 0.9241, 0.8922], ["O", 0.3016, 0.5474, 0.5707], ["La", 0.133, 0.1058, 0.2834], ["La", 0.668, 0.76, 0.8661], ["O", 0.6664, 0.7515, 0.3893], ["O", 0.4921, 0.8443, 0.7487], ["O", 0.9695, 0.2271, 0.9669], ["La", 0.2093, 0.4211, 0.2323], ["La", 0.7906, 0.0799, 0.3485], ["N", 0.3897, 0.4152, 0.1248], ["N", 0.2337, 0.9509, 0.7287], ["La", 0.105, 0.6431, 0.5148], ["La", 0.5772, 0.0808, 0.9816], ["La", 0.4057, 0.187, 0.7447], ["O", 0.2582, 0.2701, 0.6298], ["O", 0.6351, 0.0861, 0.4791], ["La", 0.8182, 0.5865, 0.0837], ["Hf", 0.4794, 0.0889, 0.3808], ["La", 0.6341, 0.4247, 0.8765], ["O", 0.319, 0.0221, 0.3415], ["La", 0.8296, 0.1559, 0.823], ["La", 0.8771, 0.5194, 0.6949], ["Hf", 0.3572, 0.9023, 0.8513], ["O", 0.8146, 0.8863, 0.2552], ["O", 0.9399, 0.1164, 0.2049], ["La", 0.5906, 0.4101, 0.2223], ["O", 0.4558, 0.1489, 0.1315], ["Hf", 0.6795, 0.5903, 0.4671], ["La", 0.1031, 0.7147, 0.8862], ["O", 0.2031, 0.2316, 0.1196], ["La", 0.063, 0.231, 0.5641], ["Hf", 0.8547, 0.2508, 0.1123], ["La", 0.4338, 0.6483, 0.6925], ["La", 0.1984, 0.4482, 0.7281], ["O", 0.7754, 0.5875, 0.8831], ["O", 0.7533, 0.4388, 0.5188], ["O", 0.276, 0.8081, 0.9745], ["La", 0.3679, 0.3711, 0.4881], ["O", 0.8568, 0.6451, 0.5012], ["La", 0.9758, 0.9193, 0.6782], ["N", 0.3535, 0.0611, 0.9258], ["N", 0.7737, 0.3367, 0.7526], ["O", 0.5214, 0.8815, 0.001], ["O", 0.5222, 0.5241, 0.4032], ["Hf", 0.2662, 0.9616, 0.5533], ["O", 0.7731, 0.11, 0.0274], ["O", 0.1808, 0.5662, 0.0777], ["O", 0.8397, 0.9233, 0.5079], ["O", 0.4934, 0.3534, 0.6512], ["O", 0.0182, 0.7578, 0.3585], ["O", 0.1781, 0.2875, 0.3827], ["O", 0.4995, 0.2684, 0.9182], ["La", 0.1375, 0.0891, 0.8958], ["O", 0.7409, 0.3801, 0.051], ["O", 0.0339, 0.5135, 0.8424], ["O", 0.0091, 0.1225, 0.7334], ["O", 0.7585, 0.7924, 0.0398], ["O", 0.5588, 0.9833, 0.267]]}, "structure_after_r2scan": {"lattice_angstrom": [[11.757, -0.041, -0.178], [-0.041, 10.806, -0.052], [-0.178, -0.052, 11.883]], "sites_fractional": [["O", 0.2939, 0.7975, 0.546], ["O", 0.7593, 0.611, 0.2867], ["La", 0.6736, 0.2735, 0.5673], ["La", 0.0953, 0.403, 0.0395], ["O", 0.4163, 0.7591, 0.1883], ["La", 0.3966, 0.6132, 0.0233], ["La", 0.9284, 0.9315, 0.0691], ["La", 0.118, 0.7137, 0.2183], ["N", 0.0238, 0.4517, 0.5852], ["O", 0.9335, 0.409, 0.1739], ["O", 0.769, 0.8438, 0.7191], ["O", 0.1426, 0.9295, 0.1857], ["O", 0.2451, 0.6244, 0.358], ["Hf", 0.3632, 0.2566, 0.0368], ["La", 0.4032, 0.7505, 0.3852], ["O", 0.5155, 0.6188, 0.8481], ["O", 0.3945, 0.0853, 0.5802], ["O", 0.8656, 0.2399, 0.4502], ["O", 0.9984, 0.7126, 0.0596], ["La", 0.633, 0.777, 0.1851], ["La", 0.6405, 0.9108, 0.5872], ["O", 0.6636, 0.1024, 0.71], ["O", 0.5413, 0.6805, 0.5574], ["La", 0.3366, 0.945, 0.1342], ["O", 0.7197, 0.2308, 0.2038], ["O", 0.2727, 0.607, 0.8369], ["O", 0.2389, 0.3173, 0.924], ["La", 0.8836, 0.4485, 0.3827], ["O", 0.6177, 0.5864, 0.0774], ["O", 0.4535, 0.2773, 0.3731], ["Hf", 0.8435, 0.7621, 0.3895], ["O", 0.1268, 0.0274, 0.5001], ["O", 0.0363, 0.7204, 0.6882], ["O", 0.0109, 0.9284, 0.8872], ["O", 0.2903, 0.5068, 0.6044], ["La", 0.1347, 0.1199, 0.2898], ["La", 0.655, 0.7811, 0.8713], ["O", 0.6573, 0.7873, 0.3956], ["O", 0.493, 0.8856, 0.7528], ["O", 0.9856, 0.228, 0.9792], ["La", 0.3068, 0.4293, 0.2744], ["La", 0.7925, 0.0683, 0.3374], ["N", 0.422, 0.4154, 0.1147], ["N", 0.2353, 0.9364, 0.7554], ["La", 0.1299, 0.6257, 0.5259], ["La", 0.6024, 0.082, 0.0524], ["La", 0.477, 0.1413, 0.7624], ["O", 0.2135, 0.2299, 0.6842], ["O", 0.6234, 0.0847, 0.4528], ["La", 0.831, 0.5833, 0.0494], ["Hf", 0.4962, 0.103, 0.3306], ["La", 0.6239, 0.4337, 0.8594], ["O", 0.3718, 0.9821, 0.3419], ["La", 0.8297, 0.1975, 0.8285], ["La", 0.8806, 0.5499, 0.7055], ["Hf", 0.3665, 0.9064, 0.8738], ["O", 0.8486, 0.8703, 0.2558], ["O", 0.9473, 0.1237, 0.2103], ["La", 0.6022, 0.4201, 0.2067], ["O", 0.4462, 0.1467, 0.1641], ["Hf", 0.6413, 0.6018, 0.443], ["La", 0.1083, 0.7316, 0.8849], ["O", 0.2248, 0.2517, 0.1519], ["La", 0.038, 0.233, 0.5586], ["Hf", 0.8588, 0.2492, 0.1048], ["La", 0.3997, 0.666, 0.6931], ["La", 0.1788, 0.4358, 0.759], ["O", 0.7656, 0.6002, 0.8672], ["O", 0.6875, 0.4225, 0.4222], ["O", 0.2795, 0.8052, 0.9838], ["La", 0.345, 0.3024, 0.5408], ["O", 0.8053, 0.6247, 0.5144], ["La", 0.9485, 0.9102, 0.6766], ["N", 0.3437, 0.0697, 0.9472], ["N", 0.765, 0.3667, 0.7253], ["O", 0.5171, 0.8832, 0.9971], ["O", 0.5069, 0.566, 0.3343], ["Hf", 0.2614, 0.9715, 0.5905], ["O", 0.7921, 0.0925, 0.0095], ["O", 0.2104, 0.5557, 0.1265], ["O", 0.8448, 0.9114, 0.4946], ["O", 0.5047, 0.3257, 0.6748], ["O", 0.9926, 0.668, 0.3723], ["O", 0.1854, 0.2913, 0.4027], ["O", 0.5186, 0.2501, 0.9395], ["La", 0.1444, 0.1102, 0.8539], ["O", 0.7656, 0.3624, 0.9988], ["O", 0.03, 0.5143, 0.8725], ["O", 0.9777, 0.1272, 0.72], ["O", 0.7638, 0.805, 0.039], ["O", 0.6082, 0.9967, 0.2347]]}, "run_times": ["r²SCAN and HSE06 on the channel's crystal in our DFT code (8 atoms): 8 s on 16 vCPUs (Intel Xeon).", "melt, quench and vibrations of the glass with PET-MAD, 6 runs (91 atoms): 1,690 to 2,629 s each on 4 vCPUs (AMD EPYC).", "r²SCAN relaxation of the glass in our DFT code, 6 runs (91 atoms): 607 to 926 s each on 16 vCPUs (AMD EPYC, Intel Xeon).", "levels of the glass in our DFT code, once with HSE06 and twice with dielectric-dependent PBE0, 6 runs (91 atoms): 350 to 591 s each on 16 vCPUs (AMD EPYC, Intel Xeon).", "melt and quench of the insulator on the channel with PET-MAD, 10 runs (268 atoms): 697 to 2,381 s each on 16 vCPUs (AMD EPYC, Intel Xeon).", "r²SCAN relaxation of the stack in our DFT code, 10 runs (364 atoms): 300 to 1,022 s each on 16 vCPUs (AMD EPYC)."]}